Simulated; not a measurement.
{"step": "Al(CH3)2Cl* → Al(CH3)Cl* + CH3*", "covered_by": "Br*, 9 in the cell, or 7.7 a nm²", "face": "Al₃Sc(111)", "about": "Part of a network of reactions for the thermal atomic layer deposition of Al3Sc on itself. The slab was cut from the crystal at rev-vdW-DF2's lattice (a = 4.094 Å), and is 7.3 Å thick, with its lowest 50% of atoms held and Al and Sc outermost. In rev-vdW-DF2 it had the lowest surface energy of 9 endings of 5 low-index faces that aren't polar, each in its smallest cell, at chemical potentials midway between those of the film's equilibria with its two neighbouring solids. In rev-vdW-DF2's tests of this slab with Cl, CO and an adatom, a finer k-mesh than the energies' moved an energy of adsorption by up to 0.03 eV (2.3%), a wider cell (where the site was the same) by 0.04 eV (2.8%), and more held layers by 0.11 eV (7.6%), where the percentages are of those energies' mean size.", "method": "Plane-wave PAW DFT in our DFT code. rev-vdW-DF2 made the structures and vibrations, from starts that learned potentials proposed, and r²SCAN+rVV10, optB88-vdW and RPBE are single points on those structures. optB88-vdW is close kin to rev-vdW-DF2, so their agreement shows little. RPBE has no dispersion, so it binds large fragments too weakly, to the slab and to each other. A star marks what is adsorbed. Energies are electronic, with no zero-point energy unless they say so. PET-MAD ran with D3 dispersion. The slab is Al48Sc16, with its lowest 32 atoms held, in a cell of 1.16 nm² by 27.5 Å, with a dipole correction. Its k-mesh is 2×2 shifted for structures and 3×3 shifted for energies, which are extrapolated from a Gaussian smearing of 0.2 eV. Each energy had a search for lower electronic states. rev-vdW-DF2's also tested for a magnet, and the other methods have spin only where it found one. In a bond or a structure the slab's atoms are marked (s) and the layer's (l), and z is from the slab's highest atom under the layer alone. Atoms count as bonded within 1.22 times the sum of their covalent radii plus 0.1 Å, and hollows of different stacking aren't told apart. Wavenumbers are with the slab held still, so by the reduced mass the stretch of a bond to one of its atoms is too low, by up to about half where that atom is much the lighter. The layer is held still too, so the stretch of a heavy atom's bond to one of its light atoms can be several times too low. The layer's copies are spectators, and whatever the equation names is added to them. Every structure has that same count, which stay whole on the slab but are arranged anew, and its energy is taken against the layer alone, as its own search arranged it, which needn't be the lowest way. What is added can squeeze the spectators into the rest of a small cell, which can cost more than on a wide face at this coverage. Only a metal atom that is added, bare or in a complex, may bond to spectators, and not if one of its ligands is their like. Any other bond to one counts as another species, and so as another step. Whether such a layer would form, or last at a process's temperature, isn't tested here. Each reactant and product is at its lowest found, in a cell of its own with the whole layer. But Al(CH3)2Cl* was sought by landing the free molecule, so a lower form may lie behind a barrier. A path may pass through such a form, and the values still count from the given one.", "the_layer_alone_in_rev-vdW-DF2": {"copies_by_their_bonds": {"Br to 1 Al and 1 Sc": 6, "Br to 2 Al and 1 Sc": 3}}, "search": "The learned potential PET-MAD began 18 scans and 40 guesses with the bonds half made, tried tops in 64 further arrangements of the spectators, and refined the lowest. DFT tried 3 of its lowest paths, and a lower one may exist. Moves between sites, of the spectators too, are taken to be faster than the step.", "known_errors": ["Against 15 barriers of small molecules on Ru, Rh, Ir and NiAl, derived from measurements (three are those of functionals that match molecular beams, one of them RPBE), the mean absolute error was 0.41 eV (46% of the mean size) in rev-vdW-DF2, 0.50 (55%) in r²SCAN+rVV10, 0.35 (39%) in optB88-vdW and 0.16 (18%) in RPBE. On average rev-vdW-DF2 put the 7 from the gas 0.56 eV (77%) too low, the 5 splittings on the surface 0.29 eV (31%) too low and the 3 recombinations 0.28 eV (22%) too high. In rev-vdW-DF2, 29 differences between them of over 0.2 eV (0.87 on average) were 58% off, and 86% had the right sign. So rev-vdW-DF2 missed our pass mark (0.2 eV and 25%, with differences under 50% off and 85% right in sign). RPBE met it. Trends between faces are barely tested. No measured case had a halogen, a precursor or a large ligand, or was on Mo or a silicide.", "In all 26 whole reactions that were checked against tabulated enthalpies (of metal halides, carbonyls and RuO₄), all four methods put the way from the gaseous precursor to the film too far uphill, by a mean 1.6 to 1.9 eV a molecule (47% to 57% of the mean size). Their spread doesn't show this error, and how it's shared among the steps is unknown.", "That check is of clean faces. Among spectators only two values were checked, water's binding among O on Ru and CO's barrier to burning among O on Rh (with 0.44 of a layer, against the measured 0.5), and the mean absolute error was 0.18 eV (20% of the mean size) in rev-vdW-DF2, 0.33 (37%) in r²SCAN+rVV10, 0.18 (21%) in optB88-vdW and 0.27 (30%) in RPBE. These are too few for a pass.", "A lower arrangement may exist. A fragment that is no step's reactant has seldom had such a start.", "Of 161 random states and tops on covered faces, a search twice as long from another seed found one lower by over 0.1 eV for 29 (18%), by 1.12 eV at most, and only a higher one for 25. It found one for 1 of the 2 that had none.", "In 14 random cases with no spin in the narrower cells, VASP's r²SCAN+rVV10 gave the saddles' heights over their two ends within 0.008 eV of this program's on average (1.0% of their mean size), and 0.04 eV at worst."], "outcome": "The top is a saddle that was converged on DFT's forces, with a negative curvature along its mode. DFT relaxations from its two sides gave the structures before and after it. Those could stop at 0.05 eV/Å, so either may be a shelf and no true minimum.", "top_above_the_reactants_eV": {"covered": {"rev-vdW-DF2": 1.82, "r²SCAN+rVV10": 1.72, "optB88-vdW": 1.96, "RPBE": 2.95, "range": "1.23 eV, 58% of their mean size (0.24 eV without RPBE)"}, "clean": {"rev-vdW-DF2": 0.44, "r²SCAN+rVV10": 0.39, "optB88-vdW": 0.5, "RPBE": 0.58}}, "top_above_the_free_molecule_eV": {"covered": {"rev-vdW-DF2": 1.33, "r²SCAN+rVV10": 1.18, "optB88-vdW": 1.33, "RPBE": 3.12, "range": "1.94 eV, 111% of their mean size (0.15 eV without RPBE)", "signs": "agree"}, "clean": {"rev-vdW-DF2": -0.99, "r²SCAN+rVV10": -1.11, "optB88-vdW": -0.98, "RPBE": -0.01}}, "rise_of_the_top_from_the_clean_face_eV": {"rev-vdW-DF2": 2.31, "r²SCAN+rVV10": 2.29, "optB88-vdW": 2.31, "RPBE": 3.13, "range": "0.84 eV, 33% of their mean size (0.02 eV without RPBE)", "signs": "agree"}, "rates": {"about": "By transition-state theory, at kT/h over the highest in free energy of the top and the two sides, with no tunnelling, diffusion or count of equivalent paths. Where two fragments meet, a constant is per site, and is to be multiplied by both coverages. The adsorbate's atoms vibrate harmonically on a rigid slab, with imaginary modes and those under 50 cm⁻¹ raised to that, which understates the entropy of what is loosely bound. They leave out the layer's own vibrations and the entropy of its arrangements. The products apart have no energy here, so no rise to them is counted.", "°C": [200, 300, 400], "forward": {"rev-vdW-DF2_zero_point_change_to_the_top_eV": 0.02, "rev-vdW-DF2_prefactor_over_the_top_at_300_°C_per_s": "2.2e+10", "log10_rate_constant_per_s": {"rev-vdW-DF2": [-9.2, -5.8, -3.5], "r²SCAN+rVV10": [-8.1, -5.0, -2.7], "optB88-vdW": [-10.7, -7.1, -4.5], "RPBE": [-21.3, -15.8, -11.9], "range": [13.2, 10.8, 9.2], "range_without_RPBE": [2.6, 2.1, 1.8]}}, "from_the_gas": {"about": "Of an ideal gas that is trapped at every collision, and then either leaves or takes this step, on 15 sites a nm². It assumes a free way to where the path begins, which may be a ready hole in the layer, so the real chance may be orders of magnitude lower.", "collisions_per_site_and_s_at_10_Pa": [8400.0, 7600.0, 7000.0], "log10_chance_per_collision_if_the_way_in_is_free": {"rev-vdW-DF2": [-21.3, -18.7, -16.8], "r²SCAN+rVV10": [-19.8, -17.4, -15.7], "optB88-vdW": [-21.4, -18.7, -16.8], "RPBE": [-40.4, -34.5, -30.2], "range": [20.6, 17.1, 14.5], "range_without_RPBE": [1.6, 1.3, 1.1]}}}, "in_rev-vdW-DF2": {"apart": {"Al(CH3)2Cl*": "it lies clear of the slab; Al to a spectator's Br"}, "along_the_path": {"before": {"eV_against_the_top_on_the_structures_mesh": -1.78, "parting_Al1–C6_Å": 1.95, "bonded": "it lies clear of the slab"}, "top": {"eV_against_the_top_on_the_structures_mesh": 0.0, "parting_Al1–C6_Å": 2.41, "bonded": "Al to 2 Al; C to 1 Al; Al to a spectator's Br"}, "after": {"eV_against_the_top_on_the_structures_mesh": -0.24, "parting_Al1–C6_Å": 3.35, "bonded": "Al to 1 Al; C to 1 Al and 1 Sc; Al to a spectator's Br"}}, "at_the_top": {"bonds_to_the_slab_Å": {"Al1–Al(s)": [2.74, 3.08], "C6–Al(s)": [2.1]}, "own_bonds_Å": {"Al1–C2": 1.97, "Al1–C6": 2.41, "Al1–Cl10": 2.16}, "bader_charge_e": -0.36, "bader_charges_e": {"Al1": 1.89, "C2": -0.69, "C6": -0.87, "Cl10": -0.8}, "work_function_eV": {"the_layer_alone": 4.85, "with_it": 5.01}, "wavenumbers_cm-1": "92i 68 88 99 134 158 187 201 237 280 370 377 435 511 610 638 671 680 1172 1186 1371 1393 1398 1421 2845 2934 2964 3006 3037 3074", "to_the_nearest_spectators_Å": ["Al1–Br(l) 2.86", "H8–Br(l) 2.43", "H7–Br(l) 2.50"], "structure_Å": "Al1 0.00 0.00 2.48; C2 -1.53 -0.69 3.51; H3 -2.36 -1.10 2.92; H4 -1.17 -1.48 4.19; H5 -1.91 0.14 4.12; C6 1.04 -2.16 2.25; H7 1.76 -2.98 2.36; H8 0.08 -2.56 2.58; H9 1.44 -1.47 3.03; Cl10 1.34 1.01 3.84; Al(s) 0.11 0.77 -0.15; Al(s) 1.34 -1.64 0.24; Br(l) -1.67 2.27 2.04; Br(l) -1.84 -3.89 1.93; Br(l) 3.92 -4.21 2.07"}}, "notes": ["Al(CH3)2Cl* is bound differently on the clean face (Al to 2 Al and 1 Sc; Cl to 1 Sc), so the two faces' values are of unlike states.", "In RPBE the reactant lies above the free molecule at this structure, so barriers and rates from that state mean little there."], "doubts": ["Some of these results are doubtful; see the notes after them."], "notes_on_the_results": {"doubts": ["In rev-vdW-DF2 2 of 5 starts of Al(CH3)2Cl* on the clean face didn't stay as they were. The lowest of those became Al(CH3)2* + Cl*, 0.12 eV below the given state, which may be short-lived."]}, "run_times": ["a search for a fragment's layers with the learned potential PET-MAD (80 atoms): 1,519 s on 16 vCPUs (AMD EPYC).", "anneals by molecular dynamics, and relaxations with a learned potential, and not DFT (73 atoms): 122 s on one shared H100.", "relaxations with a learned potential, and not DFT (73 atoms): 1 s on one shared H100.", "rev-vdW-DF2 relaxation of a slab in our DFT code, 5 runs (73 atoms): 44 to 150 s each on 16 vCPUs (AMD EPYC).", "rev-vdW-DF2 single point on a slab in our DFT code, with a search for lower electronic states, 4 runs (73 to 83 atoms): 17 to 217 s each on 16 vCPUs (AMD EPYC).", "a search for a fragment's poses with the learned potential PET-MAD (74 atoms): 777 s on 16 vCPUs (AMD EPYC).", "a search for a step's saddles with the learned potential PET-MAD, 2 runs (74 to 83 atoms): 552 to 1,516 s each on 16 vCPUs (Intel Xeon).", "a search for a fragment's poses among spectators with the learned potential PET-MAD (83 atoms): 601 s on 16 vCPUs (Intel Xeon).", "rev-vdW-DF2 search for a saddle and its ends in our DFT code, with the learned potential PET-MAD choosing the steps (83 atoms): 1,110 s on 16 vCPUs (AMD EPYC).", "r²SCAN+rVV10 single point on a slab in our DFT code, with a search for lower electronic states, 2 runs (73 to 83 atoms): 75 to 118 s each on 16 vCPUs (AMD EPYC).", "optB88-vdW single point on a slab in our DFT code, with a search for lower electronic states, 2 runs (73 to 83 atoms): 30 to 58 s each on 16 vCPUs (AMD EPYC, Intel Xeon).", "RPBE single point on a slab in our DFT code, with a search for lower electronic states, 2 runs (73 to 83 atoms): 20 to 174 s each on 16 vCPUs (AMD EPYC, Intel Xeon).", "rev-vdW-DF2 force constants of an adsorbate by finite differences in our DFT code, 2 runs (83 atoms): 443 to 603 s each on 16 vCPUs (Intel Xeon)."]}